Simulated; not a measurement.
{"formula": "GaAl2Sb3", "space_group": "Cc", "property": "Seebeck coefficient against doping and temperature", "of": {"carriers": "holes"}, "method": {"name": "Boltzmann equation at a constant relaxation time, on HSE06's bands with spin–orbit coupling, as our own script fitted them to its levels and r²SCAN's", "program": "The DFT code and BoltzTraP2 26.3.1"}, "notes": ["BoltzTraP2 interpolated the bands from 715 k-points that symmetry leaves distinct, and misses further points near the edges by about 2 meV.", "Each mass is that of one parabolic band with as many holes and the same conductivity or Seebeck coefficient.", "The values without an axis are for grains of all orientations side by side. In so low a symmetry the axes are the conductivity's principal ones, which are found anew at each doping and temperature.", "While one sign of carrier conducts, the coefficient depends on how the relaxation time changes with energy, and not on its length. The second set of values has scattering in proportion to the density of states, which in doped crystals missed measurements by more, nearly always falling short, and sometimes had the wrong sign.", "Doping only moves the Fermi level in the static crystal's bands, which is crude at 10²¹ per cm³. Phonon drag and polarons are left out, and whether the crystal can be so doped or so heated isn't calculated.", "The remaining notes are on the crystal's structure and ground state.", "The gap in r²SCAN+rVV10 is typically 20 to 30% too narrow, by our tests.", "With spin–orbit coupling a gap in r²SCAN+rVV10 is usually too narrow, so it needn't be nearer the real one than the gap without."], "caution": "Some of these results are doubtful; see the notes after them.", "structure": {"cell": {"a": 7.518, "b": 13.024, "c": 7.519, "beta": 109.38}, "sites": [["Ga", "4a", 0, 0.0828, 0], ["Al", "4a", -0.0003, 0.2496, 0.5], ["Al", "4a", 0.0005, 0.4165, 1.0003], ["Sb", "4a", 0.1244, 0.0826, 0.3736], ["Sb", "4a", 0.1244, 0.2489, 0.8752], ["Sb", "4a", 0.1266, 0.4166, 0.3756]], "relaxed_in": "r²SCAN+rVV10", "starting_structure": "a calculated one from the Alexandria database"}, "values": {"net_doping_per_cm3": [1e+18, 1e+19, 1e+20, 1e+21], "seebeck_coefficient_microvolt_per_K": {"300 K": [418, 228, 76, 27], "600 K": [513, 317, 144, 53], "900 K": [575, 379, 197, 77]}, "seebeck_coefficient_with_scattering_by_density_of_states_microvolt_per_K": {"300 K": [324, 164, 38, 11], "600 K": [441, 250, 86, 19], "900 K": [500, 305, 127, 28]}, "seebeck_coefficient_by_axis_microvolt_per_K": {"best conducting": {"300 K": [410, 222, 74, 28], "600 K": [508, 312, 141, 54], "900 K": [571, 375, 194, 79]}, "second": {"300 K": [415, 228, 78, 26], "600 K": [514, 318, 144, 51], "900 K": [576, 380, 197, 74]}, "third": {"300 K": [433, 237, 77, 28], "600 K": [518, 322, 146, 55], "900 K": [578, 382, 199, 79]}}, "conductivity_over_relaxation_time_1e18_per_ohm_m_s": {"300 K": [0.08, 0.8, 7.3, 55], "600 K": [0.075, 0.74, 6.9, 54], "900 K": [0.069, 0.69, 6.5, 53]}, "conductivity_over_relaxation_time_by_axis_1e18_per_ohm_m_s": {"best conducting": {"300 K": [0.091, 0.88, 7.6, 55], "600 K": [0.08, 0.79, 7.2, 55], "900 K": [0.073, 0.72, 6.8, 54]}, "second": {"300 K": [0.081, 0.79, 7.4, 55], "600 K": [0.075, 0.74, 7.0, 54], "900 K": [0.07, 0.69, 6.6, 52]}, "third": {"300 K": [0.069, 0.71, 6.9, 54], "600 K": [0.069, 0.69, 6.6, 53], "900 K": [0.066, 0.65, 6.3, 52]}}, "undoped_seebeck_coefficient_microvolt_per_K": {"900 K": -155}, "undoped_seebeck_coefficient_with_scattering_by_density_of_states_microvolt_per_K": {"900 K": 453}, "undoped_seebeck_coefficient_by_axis_microvolt_per_K": {"best conducting": {"900 K": -254}, "second": {"900 K": -93}, "third": {"900 K": -107}}, "undoped_conductivity_over_relaxation_time_1e18_per_ohm_m_s": {"900 K": 0.003}, "undoped_conductivity_over_relaxation_time_by_axis_1e18_per_ohm_m_s": {"best conducting": {"900 K": 0.0032}, "second": {"900 K": 0.0029}, "third": {"900 K": 0.0028}}, "undoped_carriers_of_each_sign_per_cm3": {"900 K": 1.9e+16}, "fermi_level_below_the_valence_band_top_eV": {"300 K": [-0.05, 0.02, 0.14, 0.48], "600 K": [-0.17, -0.04, 0.12, 0.47], "900 K": [-0.31, -0.13, 0.08, 0.46]}, "conductivity_mass_in_electron_masses": {"300 K": [0.35, 0.35, 0.39, 0.52], "600 K": [0.38, 0.38, 0.41, 0.52], "900 K": [0.41, 0.41, 0.43, 0.53]}, "seebeck_mass_in_electron_masses": {"300 K": [0.56, 0.57, 0.57, 0.91], "600 K": [0.58, 0.58, 0.62, 0.9], "900 K": [0.63, 0.63, 0.67, 0.89]}, "highest_power_factor_over_relaxation_time_1e10_W_per_m_K2_s": {"300 K": 5.0, "600 K": 16, "900 K": 32}, "doping_at_that_power_factor_per_cm3": {"300 K": 3e+19, "600 K": 7e+20, "900 K": 7e+20}, "seebeck_coefficient_at_that_power_factor_microvolt_per_K": {"300 K": 144, "600 K": 64, "900 K": 94}, "with_a_coefficient_of_at_least_100_microvolt_per_K": {"highest_power_factor_over_relaxation_time_1e10_W_per_m_K2_s": {"600 K": 15, "900 K": 32}, "doping_at_that_power_factor_per_cm3": {"600 K": 2e+20, "900 K": 6e+20}, "seebeck_coefficient_at_that_power_factor_microvolt_per_K": {"600 K": 100, "900 K": 100}}, "gap_of_these_bands_eV": 1.35}, "ground_state": {"method": "r²SCAN+rVV10", "program": "dft", "energy_above_hull_meV_per_atom": 3, "magnetic_order": "none"}, "notes_on_the_results": {"notes": ["The bands are r²SCAN's, corrected by a fit to HSE06's own levels at 50 k-points. Near the edges the fit misses a point that is left out of it by about 10 meV, on average.", "The bands have a gap of 1.35 eV, against a gap of 1.08 eV in r²SCAN with spin–orbit coupling.", "Within 0.3 eV of their top, the valence bands have maxima at Γ (one valley) and at Γ (one valley, 0.02 eV lower).", "The undoped values hang on the gap, and the coefficient above all on the assumption that electrons and holes have the same relaxation time. At 900 K the two sets disagree even in its sign, so the bands alone don't settle it. At 900 K they hold only for a perfect crystal, since a real one's defects can outnumber so few carriers. At 300 and 600 K the gap is too wide for the sums to give them.", "The highest power factor is sought among the dopings of 10¹⁷ to 10²¹ per cm³ that give the coefficient the carriers' own sign, and leave the Fermi level within 0.5 eV of the gap. At 600 and 900 K its coefficient is under 100 μV/K in size, so the carriers' own conduction of heat would leave a poor thermoelectric."], "on_the_method": {"known_error": "In our only tests with gaps over 1 eV in r²SCAN, on three oxides and TiCoSb, whose gaps reach 2.2 eV, it fell short of all 14 measured coefficients, typically by a third."}}, "run_times": {"this_property": ["r²SCAN single point, 2 runs (12 atoms): 10 s (3×3×3 k-mesh) and 43 s (5×5×5 k-mesh) on 4 vCPUs.", "r²SCAN single point with band energies (12 atoms, 3×3×3 k-mesh, bands at 76 k-points): 12 s on 16 vCPUs (Intel Xeon).", "r²SCAN single point with band energies, 3 runs (12 atoms, 3×3×3 k-mesh): from 11 s (bands at 9 k-points) to 19 s (bands at 28 k-points) on 4 vCPUs (AMD EPYC), summing to 47 s.", "r²SCAN+SOC single point with band energies, 12 runs (12 atoms, 3×3×3 k-mesh): from 18 s (bands at 8 k-points) to 2.4 min (bands at 108 k-points) on 16 vCPUs, summing to 15 min.", "Gaussian-process model of a hybrid's correction to the bands, 4 runs: 6 to 9 s each on 4 vCPUs (AMD EPYC), summing to 30 s.", "HSE06+SOC single point with band energies, 4 runs (12 atoms, 18 k-points, light settings): from 2.2 min (bands at 9 k-points) to 3.8 min (bands at 12 k-points) on 32 vCPUs (AMD EPYC), summing to 13 min.", "BoltzTraP2, band interpolation and Boltzmann transport (12 atoms, 22 bands, 715 irreducible k-points): 37 s on 4 vCPUs (AMD EPYC).", "BoltzTraP2, band interpolation and search for valleys (12 atoms, 22 bands, 715 irreducible k-points): 28 s on 4 vCPUs (AMD EPYC).", "Together these used 11 vCPU-hours."]}}